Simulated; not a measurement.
{"formula": "Cs2KPBr6", "space_group": "P2_1/c", "property": "relaxed structure and formation energy", "method": {"name": "r²SCAN+rVV10", "program": "dft"}, "notes": ["The hull is built from a list of measured and predicted phases of these elements, in the same method. Most of those were relaxed by a learned potential and then loosely by DFT, which in a few left the potential's cell as it was.", "A label such as Br1 counts that element's sites, in the structure's order.", "Our list of phases has no other structure of this formula, so none was compared.", "The gap of a halide in r²SCAN+rVV10 is typically 25 to 35% too narrow, by our tests."], "structure": {"cell": {"a": 8.01, "b": 7.873, "c": 13.832, "beta": 125.52}, "sites": [["Cs", "4e", 0.252, 0.0189, 0.7499], ["K", "2a", 0, 0, 0], ["P", "2d", 0.5, 0, 0.5], ["Br", "4e", 0.235, -0.0069, 0.2732], ["Br", "4e", 0.2756, 0.7056, 0.0228], ["Br", "4e", 0.313, 0.2472, 0.0147]], "relaxed_in": "r²SCAN+rVV10", "before_relaxation": {"source": "a calculated one from the Alexandria database", "space_group": "P2_1/c", "cell": {"a": 8.14, "b": 8.168, "c": 14.132, "beta": 124.96}, "sites": [["Cs", "4e", 0.2588, 0.0378, 0.7509], ["K", "2a", 0, 0, 0], ["P", "2d", 0.5, 0, 0.5], ["Br", "4e", 0.2288, 0.002, 0.2781], ["Br", "4e", 0.2717, 0.6879, 0.0271], ["Br", "4e", 0.3385, 0.2425, 0.0241]]}}, "values": {"formation_energy_eV_per_atom": -1.343, "energy_above_hull_meV_per_atom": 58, "cohesive_energy_eV_per_atom": 2.83, "band_gap_eV": 2.8, "gap_is_direct": true, "least_direct_gap_eV": 2.8, "density_g_per_cm3": 3.81, "volume_Å3_per_atom": 35.5, "magnetic_order": "none", "dimensions_of_bonding": 3, "is_polar": false, "nearest_neighbours_Å": {"P–Br": 2.57, "K–Br": 3.09, "Cs–Br": 3.7}, "neighbours": {"Cs": "12 Br at 3.70 to 4.42 Å [distorted CsBr₁₂ cuboctahedron]", "K": "6 Br at 3.09 Å [KBr₆ octahedron]", "P": "6 Br at 2.57 Å", "Br1": "1 P at 2.57 Å, 1 K at 3.09 Å and 4 Cs at 3.73 to 4.30 Å", "Br2": "1 P at 2.57 Å, 1 K at 3.09 Å and 4 Cs at 3.70 to 4.42 Å", "Br3": "1 P at 2.57 Å, 1 K at 3.09 Å and 4 Cs at 3.73 to 4.38 Å"}, "shortest_distances_of_other_pairs_Å": {"Cs–P": 4.72}, "lowest_mixture_of_other_formulas": [{"formula": "Cs3P2Br9", "space_group": "P-3m1", "share_of_atoms": 0.7, "formation_energy_eV_per_atom": -1.142, "structure_is_by_analogy": true}, {"formula": "KBr", "space_group": "Fm-3m", "share_of_atoms": 0.2, "formation_energy_eV_per_atom": -1.979, "structure_is_from": "the Materials Project"}, {"formula": "CsBr", "space_group": "Pm-3m", "share_of_atoms": 0.1, "formation_energy_eV_per_atom": -2.06, "structure_is_from": "the Materials Project"}], "energy_above_that_mixture_meV_per_atom": 58}, "notes_on_the_results": {"notes": ["DFT reaches this structure both by itself and after a learned potential has taken the relaxation's first steps. No distortion of lower symmetry was looked for, except any that an order of spins or orbitals brings, so the crystal may be unstable against one.", "The formation energy is relative to bcc Cs, bcc K, black P (measured enthalpies usually start from red P or else from white P, which lies higher) and solid Br₂.", "No moments survive from a start with parallel spins.", "The band gap is direct, at the zone-boundary point k = (0, 0.5, 0.5). The conduction bands are as low at the zone-boundary point k = (0.5, 0, −1), to within 0.01 eV. Here k is in the reciprocal axes of the conventional cell."], "on_the_method": {"known_error": "On compounds with a large volume per atom in our tests, it missed measured formation enthalpies by 0.06 eV per atom and volumes by 1.7% on average. Its competing phases and elements may have used any of our builds. Put on one zero, their energies agreed within 0.13 meV per atom in nine of ten, but about one magnetic run in fifty ended in another state."}}, "run_times": {"relaxation_and_ground_state": ["The learned potential PET-MAD, first guess at the structure, which DFT may not use (20 atoms): 14 s on 4 vCPUs (AMD EPYC).", "r²SCAN+rVV10 single point, 2 runs (20 atoms, 18 k-points, spin-polarised): 14 to 21 s each on 16 vCPUs (Intel Xeon).", "r²SCAN+rVV10 relaxation, 3 runs (20 atoms): from 16 s (8 k-points, 5 steps) to 23 s (60 k-points, 2 steps) on 16 vCPUs (Intel Xeon), summing to 56 s.", "r²SCAN+rVV10 single point with band energies, 3 runs (20 atoms, 18 k-points): from 11 s (bands at 8 k-points) to 37 s (bands at 48 k-points) on 16 vCPUs (Intel Xeon), summing to 71 s.", "Together these used 44 vCPU-minutes."]}}